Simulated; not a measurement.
{"series": "Sb adatoms on faces of Au", "what_changes": "the face", "about": "These values are gathered from the members' own records, and the series may have further members that aren't given here. A pair of members is compared in the methods that have both. The methods disagree on it if two put it in opposite orders, each by more than any stated margin, and it's otherwise too close to tell if one is within that margin. Signs are counted likewise. A percentage is null where the mean size is within the margin. Agreement between methods doesn't show that they're right.", "quantities": [{"quantity": "barrier for hopping, in the easiest direction, in eV", "methods_and_checks": ["Plane-wave PAW in the DFT code. Sites and paths were searched on a learned potential that was corrected to each member's first method, and were converged in every semilocal one, while any hybrid's values are single points. A barrier for hopping is the highest saddle on the lowest route that was found from the adatom's lowest site to a copy of it, less that site's energy. On flat faces, mostly of metals, r²SCAN+rVV10's barriers have a median error of 26% against 87 measurements, which misses our mark of 20%."], "members": [{"member": "Au(100)", "r²SCAN+rVV10": 0.937, "PBEsol": 0.967, "RPBE": 0.853}, {"member": "Au(111)", "r²SCAN+rVV10": 0.216, "PBEsol": 0.197, "RPBE": 0.184}], "agreement": {"margin": 0.02, "all methods": {"on_each_member's_sign": {"agree": 2, "disagree": 0}, "on_each_pair's_order": {"agree": 1, "disagree": 0}}, "PBEsol against r²SCAN+rVV10": {"on_each_member's_sign": {"agree": 2, "disagree": 0}, "on_each_pair's_order": {"agree": 1, "disagree": 0}, "mean_difference": 0.0055, "mean_absolute_difference_as_percent_of_the_mean_size": 4.2, "mean_absolute_difference_in_changes_between_members_as_percent_of_their_mean_size": 6.8}, "RPBE against r²SCAN+rVV10": {"on_each_member's_sign": {"agree": 2, "disagree": 0}, "on_each_pair's_order": {"agree": 1, "disagree": 0}, "mean_difference": -0.058, "mean_absolute_difference_as_percent_of_the_mean_size": 10.1, "mean_absolute_difference_in_changes_between_members_as_percent_of_their_mean_size": 7.2}}}, {"quantity": "adsorption energy, in eV", "methods_and_checks": ["Plane-wave PAW in the DFT code. Sites and paths were searched on a learned potential that was corrected to each member's first method, and were converged in every semilocal one, while any hybrid's values are single points. An adsorption energy is from the clean slab and the free atom, and is negative where the atom binds. Against 26 measured adsorption energies of metal atoms, nearly all on metals, r²SCAN+rVV10's median error is 26% (0.53 eV; always guessing the measured median gives 15%), and it binds too strongly in 21. That misses our mark of 10%."], "members": [{"member": "Au(100)", "r²SCAN+rVV10": -3.818, "PBEsol": -4.145, "RPBE": -3.066}, {"member": "Au(111)", "r²SCAN+rVV10": -3.33, "PBEsol": -3.598, "RPBE": -2.652}], "agreement": {"margin": 0.02, "all methods": {"on_each_member's_sign": {"agree": 2, "disagree": 0}, "on_each_pair's_order": {"agree": 1, "disagree": 0}}, "PBEsol against r²SCAN+rVV10": {"on_each_member's_sign": {"agree": 2, "disagree": 0}, "on_each_pair's_order": {"agree": 1, "disagree": 0}, "mean_difference": -0.297, "mean_absolute_difference_as_percent_of_the_mean_size": 8.3, "mean_absolute_difference_in_changes_between_members_as_percent_of_their_mean_size": 12.1}, "RPBE against r²SCAN+rVV10": {"on_each_member's_sign": {"agree": 2, "disagree": 0}, "on_each_pair's_order": {"agree": 1, "disagree": 0}, "mean_difference": 0.715, "mean_absolute_difference_as_percent_of_the_mean_size": 20.0, "mean_absolute_difference_in_changes_between_members_as_percent_of_their_mean_size": 15.2}}}]}